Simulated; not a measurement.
{"formula": "PdPS", "space_group": "Pbcn", "property": "phonon spectrum", "method": {"name": "harmonic phonons by finite displacements in r²SCAN+rVV10", "program": "The DFT code for the forces and phonopy 4.13 for the interpolation, with our own scripts for the force constants and sums", "known_error": "In our tests of r²SCAN on insulators without moments, the highest optical frequency at Γ, without any longitudinal shift, was typically 1.3% from the measured one (91 crystals) and the entropy at 298 K 1.2% (62), with nine in ten within about 6 and 4%, but one soft polar mode was 30% too low."}, "notes": ["The force constants are from frozen waves at 8 distinct wavevectors, on a superlattice that is at least 11 Å across.", "The LO–TO splitting is from Born charges and ε∞ found by perturbation theory with r²SCAN.", "The optical frequencies at Γ are without the shift of the longitudinal modes.", "The sums over the modes are given whether or not the crystal survives to each temperature, and leave out anharmonicity and thermal expansion.", "An instability between the calculated wavevectors could be missed, as could a weak one to a uniform strain.", "The Debye temperature is that of a Debye spectrum with the same mean frequency, and can lie far from the usual one, which rests on the sound waves.", "The dispersion's lines are in the reciprocal axes of the conventional cell, and run from Γ up to the wave that doubles the primitive cell. A point with * is interpolated, which is least sure for the lowest branches, and can make a real mode imaginary. At ζ = 0 the longitudinal modes have their shift for that direction.", "Wavevectors q are in the reciprocal axes of the conventional cell."], "caution": "Some of these results are doubtful; see the notes after them.", "structure": {"cell": {"a": 13.397, "b": 5.686, "c": 5.705}, "sites": [["Pd", "8d", 0.1128, 0.2468, 0.1588], ["P", "8d", 0.0815, 0.1305, 0.7811], ["S", "8d", 0.1525, 0.364, 0.5455]], "relaxed_in": "r²SCAN+rVV10", "starting_structure": "a calculated one from the Materials Project"}, "values": {"has_imaginary_modes": false, "highest_frequency_cm-1": 502, "optical_frequencies_at_gamma_cm-1": [18, 24, 49, 54, 57, 69, 70, 104, 105, 106, 106, 107, 109, 155, 164, 165, 166, 169, 171, 172, 174, 183, 184, 208, 211, 212, 212, 214, 221, 223, 228, 228, 236, 279, 286, 293, 295, 296, 297, 319, 322, 338, 338, 342, 342, 345, 346, 348, 349, 382, 383, 391, 391, 425, 426, 437, 438, 443, 443, 451, 452, 464, 469, 478, 479, 481, 482, 482, 483], "highest_longitudinal_frequency_at_gamma_cm-1": 491, "frequencies_at_zone_boundary_cm-1": {"q = (1/2, 0, 0)": [12, 12, 16, 16, 36, 36, 56, 56, 70, 70, 104, 104, 106, 106, 108, 108, 160, 160, 165, 165, 170, 170, 173, 173, 184, 184, 208, 208, 211, 211, 221, 221, 226, 226, 232, 232, 283, 283, 293, 293, 297, 297, 321, 321, 338, 338, 342, 342, 346, 346, 349, 349, 382, 382, 391, 391, 425, 425, 437, 437, 443, 443, 453, 453, 467, 467, 480, 480, 481, 481, 482, 482], "q = (0, 1/2, 0)": [50, 50, 81, 81, 86, 86, 103, 103, 105, 105, 122, 122, 128, 128, 135, 135, 143, 143, 148, 148, 153, 153, 172, 172, 177, 177, 181, 181, 210, 210, 234, 234, 243, 243, 248, 248, 274, 274, 278, 278, 284, 284, 306, 306, 342, 342, 344, 344, 345, 345, 347, 347, 388, 388, 398, 398, 424, 424, 435, 435, 450, 450, 461, 461, 470, 470, 480, 480, 485, 485, 490, 490], "q = (1/2, 1/2, 0)": [50, 50, 81, 81, 86, 86, 102, 102, 105, 105, 122, 122, 128, 128, 134, 134, 146, 146, 148, 148, 151, 151, 172, 172, 178, 178, 180, 180, 210, 210, 234, 234, 245, 245, 246, 246, 274, 274, 277, 277, 284, 284, 306, 306, 343, 343, 343, 343, 346, 346, 347, 347, 388, 388, 398, 398, 424, 424, 435, 435, 450, 450, 461, 461, 470, 470, 480, 480, 485, 485, 490, 490], "q = (0, 0, 1/2)": [69, 69, 73, 73, 96, 96, 97, 97, 110, 110, 111, 111, 115, 115, 117, 117, 162, 162, 162, 162, 169, 169, 171, 171, 179, 179, 185, 185, 208, 208, 211, 211, 246, 246, 250, 250, 269, 269, 271, 271, 296, 296, 296, 296, 345, 345, 348, 348, 348, 348, 350, 350, 405, 405, 406, 406, 413, 413, 414, 414, 456, 456, 459, 459, 468, 468, 469, 469, 492, 492, 493, 493], "q = (1/2, 0, 1/2)": [71, 71, 71, 71, 97, 97, 97, 97, 110, 110, 110, 110, 116, 116, 116, 116, 162, 162, 162, 162, 170, 170, 170, 170, 182, 182, 182, 182, 210, 210, 210, 210, 248, 248, 248, 248, 270, 270, 270, 270, 296, 296, 296, 296, 346, 346, 346, 346, 350, 350, 350, 350, 406, 406, 406, 406, 414, 414, 414, 414, 457, 457, 457, 457, 468, 468, 468, 468, 493, 493, 493, 493], "q = (0, 1/2, 1/2)": [82, 82, 82, 82, 93, 93, 93, 93, 124, 124, 124, 124, 139, 139, 139, 139, 146, 146, 146, 146, 177, 177, 177, 177, 188, 188, 188, 188, 230, 230, 230, 230, 246, 246, 246, 246, 250, 250, 250, 250, 288, 288, 288, 288, 352, 352, 352, 352, 353, 353, 353, 353, 404, 404, 404, 404, 411, 411, 411, 411, 457, 457, 457, 457, 477, 477, 477, 477, 502, 502, 502, 502], "q = (1/2, 1/2, 1/2)": [82, 82, 82, 82, 93, 93, 93, 93, 124, 124, 124, 124, 139, 139, 139, 139, 146, 146, 146, 146, 177, 177, 177, 177, 188, 188, 188, 188, 230, 230, 230, 230, 247, 247, 247, 247, 249, 249, 249, 249, 288, 288, 288, 288, 352, 352, 352, 352, 353, 353, 353, 353, 404, 404, 404, 404, 411, 411, 411, 411, 457, 457, 457, 457, 477, 477, 477, 477, 502, 502, 502, 502]}, "dispersion_cm-1": {"(ζ, 0, 0)": {"ζ = 0": [0, 0, 0, 18, 24, 49, 54, 57, 69, 70, 104, 105, 106, 106, 107, 109, 156, 164, 165, 166, 169, 171, 173, 174, 183, 184, 209, 211, 212, 212, 214, 221, 223, 228, 228, 239, 279, 286, 293, 295, 296, 297, 319, 322, 338, 338, 342, 342, 345, 346, 348, 349, 382, 383, 391, 391, 425, 426, 437, 438, 443, 443, 452, 454, 464, 469, 478, 479, 481, 482, 482, 483], "ζ = 1/4*": [7, 9, 16, 20, 22, 46, 55, 57, 69, 70, 104, 104, 106, 106, 107, 108, 157, 163, 164, 165, 170, 171, 173, 174, 183, 184, 208, 209, 211, 212, 218, 221, 224, 227, 229, 237, 280, 285, 293, 294, 296, 297, 319, 322, 338, 338, 342, 342, 345, 346, 348, 349, 382, 382, 391, 391, 425, 425, 437, 438, 443, 443, 452, 453, 465, 468, 478, 480, 480, 482, 482, 482], "ζ = 1/2": [12, 12, 16, 16, 36, 36, 56, 56, 70, 70, 104, 104, 106, 106, 108, 108, 160, 160, 165, 165, 170, 170, 173, 173, 184, 184, 208, 208, 211, 211, 221, 221, 226, 226, 232, 232, 283, 283, 293, 293, 297, 297, 321, 321, 338, 338, 342, 342, 346, 346, 349, 349, 382, 382, 391, 391, 425, 425, 437, 437, 443, 443, 453, 453, 467, 467, 480, 480, 481, 481, 482, 482]}, "(0, ζ, 0)": {"ζ = 0": [0, 0, 0, 18, 24, 49, 54, 57, 69, 70, 104, 105, 106, 107, 107, 109, 155, 164, 165, 166, 169, 171, 173, 175, 183, 184, 208, 212, 212, 213, 214, 221, 223, 228, 228, 236, 279, 286, 293, 296, 297, 299, 319, 322, 338, 338, 342, 342, 346, 346, 348, 349, 382, 383, 391, 391, 426, 429, 437, 438, 443, 443, 451, 452, 464, 469, 478, 479, 481, 482, 483, 491], "ζ = 1/4*": [23, 47, 57, 59, 80, 85, 88, 89, 93, 95, 103, 104, 110, 113, 116, 118, 147, 153, 156, 162, 164, 166, 168, 169, 176, 178, 196, 200, 207, 211, 226, 227, 233, 235, 240, 243, 275, 280, 287, 290, 290, 291, 313, 315, 339, 340, 343, 344, 345, 345, 348, 348, 384, 385, 395, 395, 425, 427, 437, 437, 446, 446, 460, 460, 463, 466, 479, 481, 482, 482, 488, 491], "ζ = 1/2": [50, 50, 81, 81, 86, 86, 103, 103, 105, 105, 122, 122, 128, 128, 135, 135, 143, 143, 148, 148, 153, 153, 172, 172, 177, 177, 181, 181, 210, 210, 234, 234, 243, 243, 248, 248, 274, 274, 278, 278, 284, 284, 306, 306, 342, 342, 344, 344, 345, 345, 347, 347, 388, 388, 398, 398, 424, 424, 435, 435, 450, 450, 461, 461, 470, 470, 480, 480, 485, 485, 490, 490]}, "(0, 0, ζ)": {"ζ = 0": [0, 0, 0, 18, 24, 49, 54, 57, 69, 70, 104, 105, 106, 106, 107, 109, 155, 164, 165, 166, 169, 171, 173, 174, 183, 184, 208, 211, 212, 214, 214, 221, 223, 228, 228, 236, 279, 286, 293, 295, 296, 297, 322, 323, 338, 338, 342, 342, 345, 346, 348, 349, 382, 383, 391, 397, 425, 426, 437, 438, 443, 443, 451, 459, 464, 469, 478, 479, 481, 482, 482, 483], "ζ = 1/4*": [31, 52, 57, 61, 75, 75, 94, 97, 100, 101, 102, 103, 104, 104, 118, 120, 147, 153, 156, 157, 164, 164, 175, 176, 186, 187, 197, 200, 205, 208, 209, 215, 237, 240, 240, 244, 273, 277, 283, 284, 293, 295, 312, 313, 340, 343, 344, 346, 346, 347, 349, 350, 389, 391, 397, 401, 419, 420, 432, 432, 448, 450, 458, 461, 461, 466, 474, 476, 486, 487, 488, 488], "ζ = 1/2": [69, 69, 73, 73, 96, 96, 97, 97, 110, 110, 111, 111, 115, 115, 117, 117, 162, 162, 162, 162, 169, 169, 171, 171, 179, 179, 185, 185, 208, 208, 211, 211, 246, 246, 250, 250, 269, 269, 271, 271, 296, 296, 296, 296, 345, 345, 348, 348, 348, 348, 350, 350, 405, 405, 406, 406, 413, 413, 414, 414, 456, 456, 459, 459, 468, 468, 469, 469, 492, 492, 493, 493]}}, "density_of_states": {"bin_width_cm-1": 40, "percent_of_modes": [1, 4, 12, 11, 11, 7, 9, 7, 11, 4, 7, 11, 6]}, "mean_frequency_cm-1": 270, "mean_frequency_by_element_cm-1": {"Pd": 160, "P": 361, "S": 288}, "debye_temperature_of_the_mean_frequency_K": 517, "widest_gap_cm-1": 28, "branch_groups": [{"branches": 44, "range_cm-1": [0, 323], "kinetic_energy_percent": {"Pd": 50, "S": 31, "P": 19}}, {"branches": 8, "range_cm-1": [338, 354], "kinetic_energy_percent": {"S": 79, "Pd": 14}}, {"branches": 20, "range_cm-1": [382, 502], "kinetic_energy_percent": {"P": 75, "S": 21}}], "zero_point_energy_meV_per_atom": 50.2, "vibrational_free_energy_meV_per_atom": {"50 K": 50, "100 K": 48, "200 K": 35, "298 K": 14, "600 K": -90, "1000 K": -285}, "vibrational_entropy_J_per_K_mol_atoms": {"50 K": 2.0, "100 K": 6.8, "200 K": 16.6, "298 K": 24.5, "600 K": 40.4, "1000 K": 52.8}, "isochoric_heat_capacity_J_per_K_mol_atoms": {"50 K": 4.1, "100 K": 10.3, "200 K": 18.0, "298 K": 21.2, "600 K": 23.9, "1000 K": 24.6}, "isochoric_specific_heat_at_298_K_J_per_g_K": 0.376, "mean_on_site_force_constant_N_per_m": {"Pd": 207, "P": 265, "S": 181}, "rms_displacement_along_one_axis_at_298_K_Å": {"Pd": 0.083, "P": 0.081, "S": 0.086}, "rms_displacement_along_one_axis_at_0_K_Å": {"Pd": 0.036, "P": 0.045, "S": 0.048}, "rms_displacement_by_axis_at_298_K_Å": {"Pd": {"a": 0.109, "b": 0.067, "c": 0.065}, "P": {"a": 0.102, "b": 0.069, "c": 0.067}, "S": {"a": 0.109, "b": 0.073, "c": 0.072}}}, "ground_state": {"method": "r²SCAN+rVV10", "program": "dft", "energy_above_hull_meV_per_atom": 0, "magnetic_order": "none"}, "notes_on_the_results": {"notes": ["The zone's boundary is listed only where a wave doubles the cell. The softest mode there has 63% of its kinetic energy on Pd, 19% on S and 18% on P, and moves the atoms mostly along c.", "The displacements are rough, since they rest on long waves that slide layers, chains or molecules past one another.", "The remaining notes are on the crystal's structure and ground state.", "Learned potentials relaxed some other structures of this formula and put them higher, and DFT didn't calculate them, so one may still be lower.", "At its size, the gap in r²SCAN+rVV10 is typically 20 to 40% too narrow, by our tests, and can be under half the real one."]}, "run_times": {"this_property": ["r²SCAN+rVV10 single point, 83 runs: from 16 s (24 atoms, 64 k-points) to 60 s (48 atoms, 32 k-points) on 16 vCPUs (AMD EPYC), summing to 57 min.", "r²SCAN DFPT permittivity and Born charges with their ground state (24 atoms, 60 k-points, further k-points of its own for the field's response): 7.1 min on 4 vCPUs (Intel Xeon Platinum 8375C).", "phonopy, phonon spectrum and thermal properties from given force constants (24 atoms): 5 s on 4 vCPUs (AMD EPYC).", "phonopy, phonon density of states from given force constants (24 atoms): 3 s on 4 vCPUs (AMD EPYC).", "phonopy, phonon dispersion from given force constants (24 atoms): 2 s on 4 vCPUs (AMD EPYC).", "Together these used 16 vCPU-hours."]}}